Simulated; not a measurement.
{"formula": "LaCrO4(OH)", "space_group": "P2_1/c", "property": "infrared spectrum", "method": {"name": "r²SCAN, from the harmonic vibrations at Γ and the Born charges", "program": "dft", "known_error": "In our tests of r²SCAN on 200 measured infrared and Raman lines of 41 crystals, half of the frequencies were within 1.6% and nine in ten within 7%, soft ones worst, but no intensity was compared with a measurement."}, "notes": ["By symmetry, the optical modes are 24Ag + 24Bg, seen in Raman spectra alone; and 23Au + 22Bu, seen in infrared spectra alone.", "Only a few kinds of bond are examined in naming a mode's motion, so it may also stretch others.", "The lines are at their harmonic, transverse frequencies. Stability away from Γ wasn't calculated. Intensities are areas, averaged over directions and for a mole of the formula as it's written. A relative one has the largest as 100, and is null where symmetry forbids the line. Brackets give the direction of the field that is absorbed. Only the main shares of the kinetic energy are given.", "Harmonic stretches of bonds to H lie several per cent above the real ones.", "The remaining notes are on the crystal's structure and ground state.", "In a chromate or an alkali metal's vanadate, the gap in r²SCAN can be too wide, as four were by 15 to 23% in our tests."], "caution": "Some of these results are doubtful; see the notes after them.", "structure": {"cell": {"a": 4.729, "b": 13.181, "c": 7.228, "beta": 111.58}, "sites": [["La", "4e", 0.1664, 0.058, 0.2999], ["Cr", "4e", 0.4092, 0.1478, 0.8823], ["O", "4e", 0.1834, 0.0692, 0.9482], ["O", "4e", 0.2302, 0.5812, 0.0515], ["O", "4e", 0.2505, 0.2417, 0.3198], ["O", "4e", 0.2752, 0.6615, 0.4319], ["O", "4e", 0.472, 0.0962, 0.6943], ["H", "4e", 0.2176, 0.6486, -0.0043]], "relaxed_in": "r²SCAN", "starting_structure": "a measured one from the Crystallography Open Database"}, "values": {"infrared_active_lines": 45, "strongest_line_cm-1": 952, "its_intensity_km_per_mol": 638, "total_intensity_km_per_mol": 5774, "highest_polar_longitudinal_frequency_cm-1": 3718, "lines": [{"frequency_cm-1": 26, "symmetry": "Au (∥ b)", "relative_intensity": 0, "raman_active": false, "kinetic_energy": "La 50%, O 29%, Cr 20%"}, {"frequency_cm-1": 59, "symmetry": "Au (∥ b)", "relative_intensity": 0, "raman_active": false, "kinetic_energy": "La 71%, O 19%"}, {"frequency_cm-1": 79, "symmetry": "Ag", "relative_intensity": null, "raman_active": true, "kinetic_energy": "La 62%, O 25%"}, {"frequency_cm-1": 84, "symmetry": "Bg", "relative_intensity": null, "raman_active": true, "kinetic_energy": "O 65%, La 18%, Cr 17%"}, {"frequency_cm-1": 84, "symmetry": "Ag", "relative_intensity": null, "raman_active": true, "kinetic_energy": "O 43%, La 32%, Cr 25%"}, {"frequency_cm-1": 98, "symmetry": "Au (∥ b)", "relative_intensity": 0, "raman_active": false, "kinetic_energy": "O 79%, La 15%"}, {"frequency_cm-1": 98, "symmetry": "Ag", "relative_intensity": null, "raman_active": true, "kinetic_energy": "O 53%, Cr 39%"}, {"frequency_cm-1": 98, "symmetry": "Bg", "relative_intensity": null, "raman_active": true, "kinetic_energy": "La 64%, O 33%"}, {"frequency_cm-1": 100, "symmetry": "Bg", "relative_intensity": null, "raman_active": true, "kinetic_energy": "O 72%, Cr 20%"}, {"frequency_cm-1": 105, "symmetry": "Ag", "relative_intensity": null, "raman_active": true, "kinetic_energy": "O 56%, La 42%"}, {"frequency_cm-1": 106, "symmetry": "Bu (⊥ b)", "relative_intensity": 5, "raman_active": false, "kinetic_energy": "La 54%, O 36%"}, {"frequency_cm-1": 112, "symmetry": "Bu (⊥ b)", "relative_intensity": 10, "raman_active": false, "kinetic_energy": "O 72%, La 16%"}, {"frequency_cm-1": 112, "symmetry": "Bg", "relative_intensity": null, "raman_active": true, "kinetic_energy": "La 52%, O 36%"}, {"frequency_cm-1": 117, "symmetry": "Au (∥ b)", "relative_intensity": 1, "raman_active": false, "kinetic_energy": "O 66%, La 22%"}, {"frequency_cm-1": 118, "symmetry": "Ag", "relative_intensity": null, "raman_active": true, "kinetic_energy": "O 64%, La 22%"}, {"frequency_cm-1": 120, "symmetry": "Bg", "relative_intensity": null, "raman_active": true, "kinetic_energy": "O 62%, La 33%"}, {"frequency_cm-1": 121, "symmetry": "Bu (⊥ b)", "relative_intensity": 16, "raman_active": false, "kinetic_energy": "O 60%, La 29%"}, {"frequency_cm-1": 130, "symmetry": "Ag", "relative_intensity": null, "raman_active": true, "kinetic_energy": "O 48%, La 48%"}, {"frequency_cm-1": 133, "symmetry": "Au (∥ b)", "relative_intensity": 0, "raman_active": false, "kinetic_energy": "O 78%"}, {"frequency_cm-1": 135, "symmetry": "Bu (⊥ b)", "relative_intensity": 34, "raman_active": false, "kinetic_energy": "La 43%, O 36%, Cr 21%"}, {"frequency_cm-1": 139, "symmetry": "Bg", "relative_intensity": null, "raman_active": true, "kinetic_energy": "La 63%, O 30%"}, {"frequency_cm-1": 150, "symmetry": "Au (∥ b)", "relative_intensity": 0, "raman_active": false, "kinetic_energy": "O 66%, Cr 20%"}, {"frequency_cm-1": 155, "symmetry": "Bg", "relative_intensity": null, "raman_active": true, "kinetic_energy": "O 66%, Cr 28%"}, {"frequency_cm-1": 159, "symmetry": "Bu (⊥ b)", "relative_intensity": 2, "raman_active": false, "kinetic_energy": "O 88%"}, {"frequency_cm-1": 167, "symmetry": "Ag", "relative_intensity": null, "raman_active": true, "kinetic_energy": "O 63%, La 27%"}, {"frequency_cm-1": 173, "symmetry": "Au (∥ b)", "relative_intensity": 36, "raman_active": false, "kinetic_energy": "O 50%, La 29%, Cr 20%"}, {"frequency_cm-1": 178, "symmetry": "Bu (⊥ b)", "relative_intensity": 6, "raman_active": false, "kinetic_energy": "O 60%, Cr 26%"}, {"frequency_cm-1": 180, "symmetry": "Ag", "relative_intensity": null, "raman_active": true, "kinetic_energy": "O 56%, La 35%"}, {"frequency_cm-1": 181, "symmetry": "Bg", "relative_intensity": null, "raman_active": true, "kinetic_energy": "O 73%, La 16%"}, {"frequency_cm-1": 184, "symmetry": "Ag", "relative_intensity": null, "raman_active": true, "kinetic_energy": "O 70%, La 20%"}, {"frequency_cm-1": 186, "symmetry": "Au (∥ b)", "relative_intensity": 10, "raman_active": false, "kinetic_energy": "O 68%, La 16%"}, {"frequency_cm-1": 191, "symmetry": "Bg", "relative_intensity": null, "raman_active": true, "kinetic_energy": "O 50%, La 31%, Cr 19%"}, {"frequency_cm-1": 191, "symmetry": "Bu (⊥ b)", "relative_intensity": 7, "raman_active": false, "kinetic_energy": "O 81%, La 16%"}, {"frequency_cm-1": 224, "symmetry": "Ag", "relative_intensity": null, "raman_active": true, "kinetic_energy": "O 89%", "motion": "shifts OH groups"}, {"frequency_cm-1": 230, "symmetry": "Bg", "relative_intensity": null, "raman_active": true, "kinetic_energy": "O 78%, Cr 16%", "motion": "shifts OH groups"}, {"frequency_cm-1": 234, "symmetry": "Au (∥ b)", "relative_intensity": 0, "raman_active": false, "kinetic_energy": "O 91%", "motion": "shifts OH groups"}, {"frequency_cm-1": 234, "symmetry": "Bu (⊥ b)", "relative_intensity": 25, "raman_active": false, "kinetic_energy": "O 90%", "motion": "shifts OH groups"}, {"frequency_cm-1": 288, "symmetry": "Au (∥ b)", "relative_intensity": 18, "raman_active": false, "kinetic_energy": "O 86%", "motion": "shifts OH groups"}, {"frequency_cm-1": 290, "symmetry": "Bg", "relative_intensity": null, "raman_active": true, "kinetic_energy": "O 91%", "motion": "shifts OH groups"}, {"frequency_cm-1": 291, "symmetry": "Ag", "relative_intensity": null, "raman_active": true, "kinetic_energy": "O 91%", "motion": "shifts OH groups"}, {"frequency_cm-1": 299, "symmetry": "Bu (⊥ b)", "relative_intensity": 24, "raman_active": false, "kinetic_energy": "O 88%", "motion": "shifts OH groups"}, {"frequency_cm-1": 314, "symmetry": "Au (∥ b)", "relative_intensity": 3, "raman_active": false, "kinetic_energy": "O 90%", "motion": "shifts OH groups"}, {"frequency_cm-1": 318, "symmetry": "Bu (⊥ b)", "relative_intensity": 6, "raman_active": false, "kinetic_energy": "O 85%", "motion": "shifts OH groups"}, {"frequency_cm-1": 332, "symmetry": "Ag", "relative_intensity": null, "raman_active": true, "kinetic_energy": "O 89%", "motion": "shifts OH groups"}, {"frequency_cm-1": 332, "symmetry": "Bg", "relative_intensity": null, "raman_active": true, "kinetic_energy": "O 91%", "motion": "shifts OH groups"}, {"frequency_cm-1": 349, "symmetry": "Ag", "relative_intensity": null, "raman_active": true, "kinetic_energy": "O 96%"}, {"frequency_cm-1": 353, "symmetry": "Bg", "relative_intensity": null, "raman_active": true, "kinetic_energy": "O 98%"}, {"frequency_cm-1": 356, "symmetry": "Au (∥ b)", "relative_intensity": 0, "raman_active": false, "kinetic_energy": "O 93%"}, {"frequency_cm-1": 357, "symmetry": "Bu (⊥ b)", "relative_intensity": 2, "raman_active": false, "kinetic_energy": "O 89%"}, {"frequency_cm-1": 373, "symmetry": "Ag", "relative_intensity": null, "raman_active": true, "kinetic_energy": "O 95%"}, {"frequency_cm-1": 379, "symmetry": "Bu (⊥ b)", "relative_intensity": 0, "raman_active": false, "kinetic_energy": "O 89%"}, {"frequency_cm-1": 382, "symmetry": "Ag", "relative_intensity": null, "raman_active": true, "kinetic_energy": "O 81%, Cr 18%"}, {"frequency_cm-1": 382, "symmetry": "Bg", "relative_intensity": null, "raman_active": true, "kinetic_energy": "O 98%"}, {"frequency_cm-1": 386, "symmetry": "Au (∥ b)", "relative_intensity": 0, "raman_active": false, "kinetic_energy": "O 83%, Cr 16%"}, {"frequency_cm-1": 390, "symmetry": "Bg", "relative_intensity": null, "raman_active": true, "kinetic_energy": "O 76%, Cr 23%"}, {"frequency_cm-1": 390, "symmetry": "Bu (⊥ b)", "relative_intensity": 5, "raman_active": false, "kinetic_energy": "O 80%, Cr 16%"}, {"frequency_cm-1": 392, "symmetry": "Au (∥ b)", "relative_intensity": 0, "raman_active": false, "kinetic_energy": "O 82%, Cr 17%"}, {"frequency_cm-1": 395, "symmetry": "Ag", "relative_intensity": null, "raman_active": true, "kinetic_energy": "O 81%, Cr 18%"}, {"frequency_cm-1": 400, "symmetry": "Bu (⊥ b)", "relative_intensity": 2, "raman_active": false, "kinetic_energy": "O 81%, Cr 17%"}, {"frequency_cm-1": 401, "symmetry": "Bg", "relative_intensity": null, "raman_active": true, "kinetic_energy": "O 79%, Cr 20%"}, {"frequency_cm-1": 402, "symmetry": "Au (∥ b)", "relative_intensity": 0, "raman_active": false, "kinetic_energy": "O 81%, Cr 17%"}, {"frequency_cm-1": 412, "symmetry": "Ag", "relative_intensity": null, "raman_active": true, "kinetic_energy": "O 81%, Cr 18%"}, {"frequency_cm-1": 413, "symmetry": "Bg", "relative_intensity": null, "raman_active": true, "kinetic_energy": "O 81%, Cr 19%"}, {"frequency_cm-1": 416, "symmetry": "Bu (⊥ b)", "relative_intensity": 2, "raman_active": false, "kinetic_energy": "O 90%"}, {"frequency_cm-1": 419, "symmetry": "Au (∥ b)", "relative_intensity": 4, "raman_active": false, "kinetic_energy": "O 90%"}, {"frequency_cm-1": 636, "symmetry": "Bu (⊥ b)", "relative_intensity": 49, "raman_active": false, "kinetic_energy": "H 90%", "motion": "turns OH groups"}, {"frequency_cm-1": 640, "symmetry": "Ag", "relative_intensity": null, "raman_active": true, "kinetic_energy": "H 90%", "motion": "turns OH groups"}, {"frequency_cm-1": 652, "symmetry": "Au (∥ b)", "relative_intensity": 14, "raman_active": false, "kinetic_energy": "H 89%", "motion": "turns OH groups"}, {"frequency_cm-1": 665, "symmetry": "Bg", "relative_intensity": null, "raman_active": true, "kinetic_energy": "H 91%", "motion": "turns OH groups"}, {"frequency_cm-1": 754, "symmetry": "Au (∥ b)", "relative_intensity": 4, "raman_active": false, "kinetic_energy": "H 90%", "motion": "turns OH groups"}, {"frequency_cm-1": 754, "symmetry": "Bu (⊥ b)", "relative_intensity": 84, "raman_active": false, "kinetic_energy": "H 88%", "motion": "turns OH groups"}, {"frequency_cm-1": 762, "symmetry": "Ag", "relative_intensity": null, "raman_active": true, "kinetic_energy": "H 94%", "motion": "turns OH groups"}, {"frequency_cm-1": 763, "symmetry": "Bg", "relative_intensity": null, "raman_active": true, "kinetic_energy": "H 94%", "motion": "turns OH groups"}, {"frequency_cm-1": 818, "symmetry": "Au (∥ b)", "relative_intensity": 68, "raman_active": false, "kinetic_energy": "O 67%, Cr 31%", "motion": "stretches Cr–O"}, {"frequency_cm-1": 839, "symmetry": "Bu (⊥ b)", "relative_intensity": 99, "raman_active": false, "kinetic_energy": "O 67%, Cr 29%", "motion": "stretches Cr–O"}, {"frequency_cm-1": 845, "symmetry": "Bg", "relative_intensity": null, "raman_active": true, "kinetic_energy": "O 73%, Cr 27%", "motion": "stretches Cr–O"}, {"frequency_cm-1": 848, "symmetry": "Ag", "relative_intensity": null, "raman_active": true, "kinetic_energy": "O 71%, Cr 28%", "motion": "stretches Cr–O"}, {"frequency_cm-1": 919, "symmetry": "Au (∥ b)", "relative_intensity": 34, "raman_active": false, "kinetic_energy": "O 74%, Cr 23%", "motion": "stretches Cr–O"}, {"frequency_cm-1": 920, "symmetry": "Ag", "relative_intensity": null, "raman_active": true, "kinetic_energy": "O 73%, Cr 25%", "motion": "stretches Cr–O"}, {"frequency_cm-1": 925, "symmetry": "Bu (⊥ b)", "relative_intensity": 57, "raman_active": false, "kinetic_energy": "O 84%", "motion": "stretches Cr–O"}, {"frequency_cm-1": 925, "symmetry": "Bg", "relative_intensity": null, "raman_active": true, "kinetic_energy": "O 83%, Cr 16%", "motion": "stretches Cr–O"}, {"frequency_cm-1": 932, "symmetry": "Bu (⊥ b)", "relative_intensity": 75, "raman_active": false, "kinetic_energy": "O 65%, Cr 35%", "motion": "stretches Cr–O"}, {"frequency_cm-1": 937, "symmetry": "Ag", "relative_intensity": null, "raman_active": true, "kinetic_energy": "O 71%, Cr 29%", "motion": "stretches Cr–O"}, {"frequency_cm-1": 952, "symmetry": "Au (∥ b)", "relative_intensity": 100, "raman_active": false, "kinetic_energy": "O 85%", "motion": "stretches Cr–O"}, {"frequency_cm-1": 974, "symmetry": "Ag", "relative_intensity": null, "raman_active": true, "kinetic_energy": "O 81%, Cr 18%", "motion": "stretches Cr–O"}, {"frequency_cm-1": 978, "symmetry": "Bg", "relative_intensity": null, "raman_active": true, "kinetic_energy": "O 76%, Cr 23%", "motion": "stretches Cr–O"}, {"frequency_cm-1": 983, "symmetry": "Bu (⊥ b)", "relative_intensity": 58, "raman_active": false, "kinetic_energy": "O 78%, Cr 22%", "motion": "stretches Cr–O"}, {"frequency_cm-1": 998, "symmetry": "Au (∥ b)", "relative_intensity": 23, "raman_active": false, "kinetic_energy": "O 69%, Cr 30%", "motion": "stretches Cr–O"}, {"frequency_cm-1": 1038, "symmetry": "Bg", "relative_intensity": null, "raman_active": true, "kinetic_energy": "O 71%, Cr 29%", "motion": "stretches Cr–O"}, {"frequency_cm-1": 3716, "symmetry": "Au (∥ b)", "relative_intensity": 19, "raman_active": false, "kinetic_energy": "H 94%", "motion": "stretches O–H"}, {"frequency_cm-1": 3716, "symmetry": "Bu (⊥ b)", "relative_intensity": 2, "raman_active": false, "kinetic_energy": "H 94%", "motion": "stretches O–H"}, {"frequency_cm-1": 3717, "symmetry": "Ag", "relative_intensity": null, "raman_active": true, "kinetic_energy": "H 94%", "motion": "stretches O–H"}, {"frequency_cm-1": 3718, "symmetry": "Bg", "relative_intensity": null, "raman_active": true, "kinetic_energy": "H 94%", "motion": "stretches O–H"}]}, "ground_state": {"method": "r²SCAN", "program": "dft", "energy_above_hull_meV_per_atom": 0, "magnetic_order": "none"}, "notes_on_the_results": {"notes": ["The second strongest line, at 839 cm⁻¹, is 99% as strong as the strongest, so a small error could make them change places.", "The Born charges, as means over directions and each element's atoms, are 4.74 for La, 3.49 for Cr, −1.72 for O and 0.37 for H. A line's dipole needn't follow from the mean Born charges, since their principal values run from −4.15 to −0.48 for O."]}, "run_times": {"this_property": ["r²SCAN DFPT Γ-point phonons, permittivity and Born charges with their ground state (32 atoms, 40 k-points, further k-points of its own for the field's response): 8 s on one H100 GPU."]}}